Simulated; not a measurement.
{"formula": "WFeCo", "space_group": "Imma", "property": "Bader charges", "method": {"name": "r²SCAN, with Bader's analysis of the density", "program": "our DFT code", "known_error": "In our tests on over 100 crystals, our DFT code's and VASP's mean charges of an element differed by 0.01 e in the median, and by about 0.3 e at most, in perchlorates, where our DFT code's match a calculation with all the electrons."}, "notes": ["A Bader charge is not an oxidation state: in a salt it's usually smaller, and in an alloy it also counts how the atoms share the space.", "Our own script averages the atoms' charges, and gives any maximum of the density on a bond between two like atoms of a non-metal or metalloid to those atoms.", "Electrons between the atoms, as in an electride, count as an atom's unless the density has a maximum there.", "The values leave out spin–orbit coupling.", "The remaining notes are on the crystal's structure and ground state.", "r²SCAN puts the magnetic metals Cr, Fe and Co too low in energy beside many of their compounds, so one that has been made can seem unstable, most of all where that element is among its competing phases.", "r²SCAN can give a metal moments that are too large, or that the real one lacks, and can choose the wrong order."], "values": {"mean_charges_e": {"W": 0.32, "Fe": 0.0, "Co": -0.32}, "mean_basin_volumes_Å3": {"W": 15.7, "Fe": 10.6, "Co": 11.1}}, "structure": {"cell": {"a": 4.713, "b": 4.783, "c": 6.639}, "sites": [["W", "4e", 0, 0.25, 0.6243], ["Fe", "4c", 0.25, 0.25, 0.25], ["Co", "4a", 0, 0, 0]], "relaxed_in": "r²SCAN", "starting_structure": "a calculated one from the Alexandria database"}, "ground_state": {"method": "r²SCAN", "program": "our DFT code", "energy_above_hull_meV_per_atom": 254, "magnetic_order": "ferromagnetic"}, "run_times": {"this_property": ["Our DFT code, r²SCAN single point with Bader charges (6 atoms, 1,152 k-points, spin-polarised): 2.1 min on 4 vCPUs (AMD EPYC)."]}}